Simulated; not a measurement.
{"formula": "KSrMnBr5", "space_group": "C2/c", "property": "electric field gradients and quadrupole couplings", "method": {"name": "r²SCAN+U+rVV10 (U = 1.7 eV on Mn)", "program": "dft", "known_error": "In our tests on 74 crystals, none a known magnet or with a U, 83 quadrupole couplings lay typically 10% from the measured ones, but small ones can be far off, and in four salts with nearly degenerate d orbitals Fe's Mössbauer splittings were mostly 1.6 to 3 times too large."}, "notes": ["The gradients are for atoms at rest. Vzz is the tensor's principal value of largest size. A coupling is the size of eQVzz/h, for the isotope's tabulated quadrupole moment Q (Stone, IAEA, INDC(NDS)-0833, 2021). A site's number counts its element's sites in the structure's order.", "The gradients are those of the magnetic state, whose order, uneven filling of the orbitals or slight distortion can give a site a gradient or an asymmetry that the structure's symmetry forbids. Where it makes a site's atoms differ, the largest is given. An NQR line leaves out the hyperfine field of that order, which would split it.", "The remaining notes are on the crystal's structure and ground state.", "In our tests on five chlorides and bromides, the gap in r²SCAN with a U was up to 1.5 eV too narrow.", "r²SCAN+U+rVV10 can choose the wrong magnetic order, or give one to a crystal that really has none."], "caution": "The crystal's structure or ground state is in some doubt; see the notes after the results.", "values": {"sites": {"K": {"Vzz_1e21_V_per_m2": 1.89, "asymmetry": 0.28, "isotope": "39K", "quadrupole_coupling_size_MHz": 2.76, "highest_NQR_line_MHz": 1.4}, "Sr": {"Vzz_1e21_V_per_m2": -5.21, "asymmetry": 0.24, "isotope": "87Sr", "quadrupole_coupling_size_MHz": 38.4, "highest_NQR_line_MHz": 6.37}, "Mn": {"Vzz_1e21_V_per_m2": 1.32, "asymmetry": 0.69, "isotope": "55Mn", "quadrupole_coupling_size_MHz": 10.6, "highest_NQR_line_MHz": 2.94}, "Br1": {"Vzz_1e21_V_per_m2": -5.32, "asymmetry": 0.4, "Vzz_axis": "at 84° to its shortest bond (to Sr)", "isotope": "79Br", "quadrupole_coupling_size_MHz": 39.7, "highest_NQR_line_MHz": 20.4}, "Br2": {"Vzz_1e21_V_per_m2": 14.7, "asymmetry": 0.27, "Vzz_axis": "towards a neighbouring Mn", "isotope": "79Br", "quadrupole_coupling_size_MHz": 110, "highest_NQR_line_MHz": 55.7}, "Br3": {"Vzz_1e21_V_per_m2": 13.9, "asymmetry": 0.11, "Vzz_axis": "towards a neighbouring Mn", "isotope": "79Br", "quadrupole_coupling_size_MHz": 104, "highest_NQR_line_MHz": 52.0}}}, "structure": {"cell": {"a": 9.45, "b": 12.79, "c": 10.339, "beta": 112.25}, "sites": [["K", "4e", 0, 0.3571, 0.25], ["Sr", "4a", 0, 0, 0], ["Mn", "4e", 0, 0.6817, 0.25], ["Br", "4e", 0, 0.1075, 0.25], ["Br", "8f", 0.1387, 0.2075, 0.6361], ["Br", "8f", 0.1678, 0.4344, 0.9466]], "relaxed_in": "r²SCAN+U+rVV10 (U = 1.7 eV on Mn)", "starting_structure": "a calculated one from the Alexandria database"}, "ground_state": {"method": "r²SCAN+U+rVV10", "program": "dft", "energy_above_hull_meV_per_atom": 80, "magnetic_order": "ferromagnetic", "kind_of_order_is_decided_in_this_method": false}, "notes_on_the_results": {"notes": ["By Löwdin's projections, Br1's p orbital along the axis of Vzz holds 1.88 electrons, and the two across it 1.83 each on average; Br2's p orbital along the axis of Vzz holds 1.79 electrons, and the two across it 1.90 each on average; Br3's p orbital along the axis of Vzz holds 1.79 electrons, and the two across it 1.90 each on average. These counts move charge from anions to cations, so they compare only between sites with like neighbours, and to about 0.03 electron. In our tests an imbalance of under 0.2 electron followed the gradient poorly.", "The remaining notes are on the crystal's structure and ground state.", "The magnetic order is undecided, since the lowest states are too close to rank with confidence.", "The gap depends on the order: in r²SCAN+U+rVV10 and on the same k-points, another state, with opposed spins and no net moment, has a gap that is 0.26 eV wider."]}, "run_times": {"this_property": ["r²SCAN+U+rVV10 single point with electric field gradients (16 atoms, 84 k-points, spin-polarised): 52 s on 16 vCPUs (Intel Xeon).", "r²SCAN+U+rVV10 single point (16 atoms, 84 k-points, spin-polarised): 53 s on 16 vCPUs (Intel Xeon).", "Together these used 28 vCPU-minutes."]}}